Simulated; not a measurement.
{"formula": "Mg3PdIn3", "space_group": "P6_3/mmc", "property": "plasma frequency and Fermi velocity", "method": {"name": "r²SCAN", "program": "The DFT code and BoltzTraP2 26.3.1", "known_error": "In our tests on 28 metals, its plasma frequencies missed the measured ones by 13% in the median and were mostly too high, most of all in the magnets Fe and FeSn, at 1.7 and 2.6 times the measured."}, "notes": ["BoltzTraP2 interpolated the bands from 1008 irreducible k-points. The sums over the Fermi surface are at 300 K, without spin–orbit coupling. The plasma frequency is Drude's, unscreened. All electrons are taken to have one mean free path λ, which isn't calculated. Correlations that make electrons heavier are left out."], "structure": {"cell": {"a": 8.75, "c": 4.488}, "sites": [["Mg", "6h", 0.556, 0.112, 0.25], ["Pd", "2c", "1/3", "2/3", 0.25], ["In", "6h", 0.1466, 0.2932, 0.25]], "relaxed_in": "r²SCAN", "starting_structure": "a calculated one from the Alexandria database"}, "values": {"plasma_frequency_eV": 5.77, "rms_fermi_velocity_1e5_m_per_s": 9.32, "resistivity_times_mean_free_path_1e-16_ohm_m2": 14.3, "lowest_plasma_frequency_eV": 5.35, "highest_plasma_frequency_eV": 6.52, "resistivity_times_mean_free_path_along_best_axis_1e-16_ohm_m2": 11.8, "resistivity_times_mean_free_path_along_worst_axis_1e-16_ohm_m2": 16.0}, "ground_state": {"method": "r²SCAN", "program": "dft", "energy_above_hull_meV_per_atom": 64, "magnetic_order": "none"}, "notes_on_the_results": {"notes": ["The plasma frequency is 5.35 eV in the ab plane and 6.52 along c, with a root mean square of 5.77. On their own k-mesh, these sums have 0.31 states per eV and atom at the Fermi level.", "The resistivity times λ is 16.0 × 10⁻¹⁶ Ω m² in the ab plane and 11.8 along c, with a harmonic mean of 14.3."]}, "run_times": {"this_property": ["r²SCAN single point with band energies, 9 runs (14 atoms, 225 k-points): from 10 s (bands at 36 k-points) to 55 s (bands at 1,008 k-points) on 16 vCPUs, summing to 4.2 min.", "BoltzTraP2, band interpolation and Boltzmann transport, 5 runs (14 atoms): from 10 s (9 bands, 36 irreducible k-points) to 31 s (9 bands, 1,008 irreducible k-points) on 4 vCPUs (AMD EPYC), summing to 90 s.", "Together these used 72 vCPU-minutes."]}}